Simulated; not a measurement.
{"formula": "MnSb2O6Se", "space_group": "C2/c", "property": "band gap and magnetic moments under pressure", "method": {"name": "r²SCAN+U (U = 1.7 eV on Mn), from cells of slightly less and more volume with the shape and atoms relaxed, at 0 K", "program": "dft", "known_error": "In our tests of r²SCAN on nine mostly stiff crystals without moments, the gap's dE/d ln V was on average 1.0 eV from the measured one and its dE/dP 7 meV per GPa, though a soft crystal's error per GPa can be many times that, and those tests say nothing of a magnet's slopes."}, "notes": ["The slopes leave out spin–orbit coupling, which can change them.", "The remaining notes are on the crystal's structure and ground state.", "In our tests on oxides, the gap in r²SCAN with a U missed measured ones by 0.5 eV on average, and was about as often too wide as too narrow.", "r²SCAN+U can choose the wrong magnetic order, or give one to a crystal that really has none."], "structure": {"cell": {"a": 9.287, "b": 5.969, "c": 11.219, "beta": 103.62}, "sites": [["Mn", "4c", 0.25, 0.25, 0], ["Sb", "8f", 0.1182, 0.2223, 0.5728], ["O", "8f", 0.0607, 0.1494, 0.0775], ["O", "8f", 0.1423, 0.021, 0.8093], ["O", "8f", 0.194, 0.428, 0.4457], ["Se", "4e", 0, 0.1517, 0.25]], "relaxed_in": "r²SCAN+U (U = 1.7 eV on Mn)", "starting_structure": "a calculated one from the Open Quantum Materials Database"}, "values": {"gap_slope_with_pressure_meV_per_GPa": -35.2, "gap_slope_with_log_volume_eV": 1.17, "least_direct_gap_slope_with_log_volume_eV": 1.08, "log_moment_slope_with_log_volume": 0.03, "hydrostatic_bulk_modulus_GPa": 33.3}, "ground_state": {"method": "r²SCAN+U", "program": "dft", "energy_above_hull_meV_per_atom": 284, "band_gap_eV": 2.38, "band_gap_with_spin_orbit_eV": 2.37, "magnetic_order": "antiferromagnetic"}, "notes_on_the_results": {"notes": ["With 2% less and more volume (steps of 0.02 in ln V), and the shape and atoms relaxed, in the same magnetic order, the pressure changes by +0.72 and −0.61 GPa, which is a bulk modulus of 33.3 GPa. Each 1% of volume changes a by 0.12%, b by 0.36% and c by 0.50%, and the angles too.", "The r²SCAN+U gap changes by −25 meV when squeezed and by +22 meV when stretched, so dE/d ln V is 1.17 eV and dE/dP is −35.2 meV per GPa.", "The least direct gap changes by −23 meV when squeezed and by +20 meV when stretched, so its dE/d ln V is 1.08 eV and its dE/dP is −32.5 meV per GPa.", "The integral of the spin density's size, which is 0.50 μB per atom, changes by −0.05% when squeezed and by +0.05% when stretched, so d ln m/d ln V is 0.03."]}, "run_times": {"this_property": ["r²SCAN+U relaxation in a fixed cell, 9 runs (40 atoms, 72 k-points, spin-polarised): from 54 s (4 steps) to 2.5 min (7 steps) on 16 vCPUs, summing to 13 min.", "r²SCAN+U single point with band energies, 3 runs (40 atoms, 72 k-points, bands at 34 k-points, spin-polarised): 45 to 84 s each on 16 vCPUs (Intel Xeon), summing to 3.2 min.", "Together these used 4.2 vCPU-hours."]}}